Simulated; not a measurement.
{"formula": "Y3IrO6", "space_group": "R-3", "property": "point defect", "of": {"defect": "Hf on Y's site"}, "method": {"name": "r²SCAN supercell at one k-point, searched from several starting structures in PBEsol, relaxed in VASP, given its energies by single points in our DFT code, corrected for its size, and set against HSE06's band edges", "program": "VASP 6.6.1 for the supercells' structures, with our DFT code for their energies, our DFT code for the band edges and the permittivity, and pydefect 0.10.1 for the correction", "known_error": "Twenty donors' levels were 0.15 eV from measured ones on average, but the seven deeper than 0.1 eV were 0.4 off and the worst 1.4; formation energies were 0.5 eV off for Schottky and Frenkel pairs, nearly all in halides, and a like calculation of neutral oxygen vacancies was 0.8 eV off. All those tests but the oxygen vacancies' had VASP's energies for the supercells, and not our DFT code's. The cells weren't relaxed again in our DFT code, which would usually change the energies only slightly."}, "notes": ["Charges from +1 to −1 were calculated, in a supercell of 60 atoms whose images lie 9.7 Å apart. There, at one mean-value k-point, away from Γ, VASP relaxed eleven defect structures with PBEsol, and then, with r²SCAN, the best at each charge that the defect held. A relaxation stops, often at its first step in the second functional, once it is predicted to gain under 4 meV more in the first or 8 meV in the second, and that gain is counted. One that runs out of steps may have up to 50 meV left. The size correction (after Kumagai and Oba) uses a static permittivity of 13.2 to 13.6 by axis.", "Where Hf has a partly filled d or f shell, its levels are less sure, since r²SCAN misplaces such a shell.", "Each charge's spin was chosen at a k-point that splits degenerate levels, and in PBEsol unless another came close there, so a higher one may be the true one. Only the nearest neighbours are listed, so longer bonds may be left out. In such a compound of Ir, HSE06's gap may be too wide as well as too narrow, and the levels' depths err with it. The edges' error also passes into the formation energies of charged states, and of those with a shallow or localised carrier.", "Spin–orbit coupling is left out, though it is strong in the 5d shell of Hf, so any level or spin that involves that shell is less sure.", "The remaining notes are on the crystal's structure and ground state.", "In our tests on compounds of Rh, Ir, Pd, Pt or Au with oxygen or a halogen, the gap in r²SCAN was typically 30 to 50% narrower than HSE06's, which may itself be too wide.", "With spin–orbit coupling a gap in r²SCAN is usually too narrow, so it needn't be nearer the real one than the gap without."], "caution": "Some of these results are doubtful; see the notes after them.", "values": {"host_band_gap_eV": 3.85, "stable_charges": [1], "further_charges_may_be_stable": true, "transition_levels": [], "formation_energy_with_fermi_level_at_valence_band_top_eV": {"+1": 0.24}, "formation_energy_with_fermi_level_in_mid_gap_eV": 2.16, "growth_for_these_energies": {"favours_the_defect": "most", "chemical_potentials_from_elements_at_0_K_eV": {"Hf": -8.65, "Y": -7.44}, "in_equilibrium_with": ["the phases into which the crystal would decompose, in its place", "elemental Ir", "solid Y₂O₃ from the Materials Project", "solid Y₂Ir₂O₇ from the Materials Project", "solid Y₄Hf₃O₁₂ from our own calculations"]}}, "structure": {"cell": {"a": 9.669, "c": 9.996}, "sites": [["Y", "18f", 0.0464, 0.267, 0.1865], ["Ir", "3a", 0, 0, 0], ["Ir", "3b", 0, 0, 0.5], ["O", "18f", 0.0305, 0.197, 0.8939], ["O", "18f", 0.0366, 0.2094, 0.4017]], "relaxed_in": "r²SCAN", "starting_structure": "a calculated one from the Alexandria database"}, "ground_state": {"method": "r²SCAN", "program": "our DFT code", "energy_above_hull_meV_per_atom": 78, "magnetic_order": "none"}, "notes_on_the_results": {"notes": ["Aligned by the mean electrostatic potential, HSE06's valence-band top lies 0.87 eV below r²SCAN's, and its conduction-band bottom 0.56 eV above r²SCAN's, whose gap is 2.42 eV with the supercell's settings. These values leave out spin–orbit coupling, which narrows the ground state's gap by 0.21 eV. Unless it is said below, a deep level stays put while those edges move, so its depth changes by that edge's shift.", "The formation energies and levels are from single points in our DFT code with r²SCAN, at the same k-point, on the structures that VASP relaxed: the perfect cell's and the defect's at charges of +1, 0 and −1. The elements' energies are our DFT code's too, as the chemical potentials are. The structures, the spins, the orbitals that decide which states count and the relaxation that follows a capture are VASP's. So are r²SCAN's own gap and band edges above.", "At a charge of +1, it has 6 O at 2.03 to 2.17 Å, where Y had 6 O at 2.21 to 2.33 Å. At a charge of −1, it has 6 O at 1.93 to 2.20 Å, where Y had 6 O at 2.21 to 2.33 Å, and one O atom has moved 0.9 Å off its site.", "These energies put the crystal 78 meV per atom above its competing phases of other formulas, so it is taken as level with them, which narrows the chemical potentials' range or fixes them.", "The following capture's numbers are only for information, and aren't settled, since the energy of one of its two charges isn't. At a charge of −1 the defect can capture a hole from the valence-band top, which frees 2.11 eV. Its luminescence isn't settled, since with the atoms held the charge of 0 didn't stay on the defect, so these numbers are only for information. The atoms then move, by 4.6 amu^½ Å in mass-weighted distance, and give 1.34 eV to phonons, so the emission peaks at 0.77 eV. Of that relaxation, 0.19 eV is the correction for the cell's size, mostly for the ions' polarisation beyond it. The motion and its forces are only those within the cell. By the forces that set off that motion, the phonons' mean energy is 31 meV, and so the Huang–Rhys factor is 43. That makes the band 0.48 eV wide at half its height in the cold, and 0.66 eV at 300 K. The two states' parabolas cross 0.11 eV up, which is the classical barrier to capture without light. Any error in HSE06's gap passes into these energies. This capture is at the level (0/−1), 2.11 eV above the valence-band top and 1.74 eV below the conduction-band bottom. That isn't among the levels above, since the state at a charge of 0 misses being stable by 0.05 eV where it comes nearest. In that state, with one unpaired electron and 68% of the atoms' spin on one Ir, it has 6 O at 2.01 to 2.18 Å, where Y had 6 O at 2.21 to 2.33 Å.", "At a charge of −1, but for the move of the conduction-band bottom to HSE06's, electrons are bound hardly more deeply than in the perfect crystal, if at all, and may lie on the host. So that charge isn't counted. Whether a charge more negative than +1 is stable isn't known, since that turns on an energy that this method can't give.", "These numbers aren't settled, and are only for information. With the Fermi level at the valence-band top, the formation energy came out at 2.45 eV at a charge of 0 and 4.56 eV at −1. Counted from the valence-band top, the runs put the level (+1/−1) at 2.16 eV.", "O₂ is taken as no richer than at 1000 K and 1 bar, and all else is at 0 K. No growth is in equilibrium with so unstable a crystal. Its own atoms' chemical potentials are on average 0.08 eV higher than those that are used, and one element's may be many times that, which would shift the formation energies, but not the levels."]}, "run_times": {"this_property": ["Our DFT code, r²SCAN single point, 5 runs: from 11 s (20 atoms, 54 k-points) to 39 s (60 atoms, 1 k-point, spin-polarised) on 4 vCPUs (Intel Xeon), summing to 1.8 min.", "Our DFT code, HSE06 single point with band energies (20 atoms, 54 k-points, bands at 1 k-point): 72 s on 16 vCPUs (AMD EPYC).", "Our DFT code, r²SCAN single point with band energies (20 atoms, 81 k-points, bands at 4 k-points): 7 s on 4 vCPUs (AMD EPYC).", "Our DFT code, r²SCAN DFPT Γ-point phonons, permittivity and Born charges with their ground state (20 atoms, 54 k-points, further k-points of its own for the field's response): 2.7 min on 4 vCPUs (Intel Xeon 6975P-C).", "pydefect, finite-size charge corrections, 11 runs: 2 to 3 s each on 4 vCPUs (AMD EPYC), summing to 26 s.", "Its runs, timed or not, include those on the perfect crystal, and any on an element, but not those behind its hull of competing phases."]}}